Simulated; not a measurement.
{"formula": "MnCr2TiO6", "space_group": "R3", "property": "dielectric response", "method": {"name": "r²SCAN+U (U = 1.7 eV on Mn, 1 eV on Cr and 1.4 eV on Ti) finite displacements for the vibrations and the Born charges, by forces and Berry phases, and HSE06 perturbation theory for the electronic permittivity, at 0 K, in its magnetic order", "program": "dft", "known_error": "In our tests of this method on magnetic insulators in which HSE06 gave a value, most of them with a U, the electronic permittivity was typically 5% from the measured one (12 crystals, whose mean errors reached 10%), and the static one typically 7% (15, many measured at room temperature, whose mean errors reached 21%)."}, "notes": ["Perturbation theory here doesn't take r²SCAN with spin, so the electronic permittivity is HSE06's, on the same structure.", "The indices and the reflectance, at normal incidence, hold well below the gap and above the vibrations, and the polarisability is by Clausius and Mossotti's relation. A single permittivity is a mean over directions, and the single index and the reflectance follow from the mean electronic permittivity. The principal indices are listed lowest first, and the birefringence is their spread.", "Tensors have x along a and y in the plane of a and b, and a Born tensor is that of the atom at its site's listed position, with a row for each direction of the field. An element's sites are numbered in the structure's order.", "The listed frequencies are harmonic, at Γ and transverse, with each degenerate set given once. Stability away from Γ wasn't calculated.", "The static permittivity is for a cell that keeps its shape, so it leaves out any part from a piezoelectric strain.", "The remaining notes are on the crystal's structure and ground state.", "In our tests on oxides, the gap in r²SCAN with a U missed measured ones by 0.5 eV on average, and was about as often too wide as too narrow.", "r²SCAN+U can choose the wrong magnetic order, or give one to a crystal that really has none."], "values": {"static_permittivity": 15.0, "electronic_permittivity": 5.29, "ionic_permittivity": 9.7, "refractive_index": 2.3, "principal_refractive_indices": [2.271, 2.314, 2.314], "birefringence": 0.042, "reflectance_below_the_gap": 0.155, "electronic_polarisability_Å3_per_formula_unit": 14.4, "static_permittivity_tensor": [[14.5, 0, 0], [0, 14.5, 0], [0, 0, 15.9]], "electronic_permittivity_tensor": [[5.35, 0, 0], [0, 5.35, 0], [0, 0, 5.16]], "born_charges_e": [{"site": "Mn", "mean": 2.51, "tensor": [[2.58, 0.19, 0], [-0.19, 2.58, 0], [0, 0, 2.37]]}, {"site": "Cr1", "mean": 3.18, "tensor": [[3.49, -0.14, 0], [0.14, 3.49, 0], [0, 0, 2.55]]}, {"site": "Cr2", "mean": 3.41, "tensor": [[3.04, 0.04, 0], [-0.04, 3.04, 0], [0, 0, 4.13]]}, {"site": "Ti", "mean": 5.16, "tensor": [[5.46, -0.09, 0], [0.09, 5.46, 0], [0, 0, 4.56]]}, {"site": "O1", "mean": -2.44, "tensor": [[-2.21, -0.25, -0.91], [-0.26, -2.93, -0.37], [-1.08, -0.47, -2.19]]}, {"site": "O2", "mean": -2.31, "tensor": [[-2.77, 0.41, -0.16], [0.42, -1.81, 0.54], [-0.13, 0.61, -2.35]]}], "infrared_active_frequencies_cm-1": [169, 219, 251, 277, 302, 352, 354, 402, 403, 420, 457, 479, 488, 506, 556, 591, 634, 672], "permittivity_that_each_adds": [0.44, 0.66, 0.66, 0.48, 0.14, 1.0, 0.42, 0.07, 0.47, 0.17, 2.08, 0.71, 1.0, 0.44, 0.89, 0.0, 0.07, 0.0], "other_optical_frequencies_cm-1": [], "highest_polar_longitudinal_frequency_cm-1": 747}, "structure": {"cell": {"a": 5.076, "c": 13.759}, "sites": [["Mn", "3a", 0, 0, 0], ["Cr", "3a", 0, 0, 0.2106], ["Cr", "3a", 0, 0, 0.7111], ["Ti", "3a", 0, 0, 0.5091], ["O", "9b", -0.0028, 0.3162, 0.1197], ["O", "9b", 0.0574, 0.6954, 0.2798]], "relaxed_in": "r²SCAN+U (U = 1.7 eV on Mn, 1 eV on Cr and 1.4 eV on Ti)", "starting_structure": "a calculated one from the Alexandria database"}, "ground_state": {"method": "r²SCAN+U", "program": "dft", "energy_above_hull_meV_per_atom": 48, "magnetic_order": "ferrimagnetic"}, "notes_on_the_results": {"notes": ["Of the 9.70 that the ions add to the mean permittivity, 2.08 comes from the vibration at 457 cm⁻¹ (kinetic energy 81% O and 11% Cr), 1.00 from that at 488 cm⁻¹ (90% O) and 1.00 from that at 352 cm⁻¹ (65% O and 35% Cr). The lowest vibration that adds 0.1 or more is at 169 cm⁻¹ (74% Mn, 12% Cr and 10% O), and adds 0.44. The polar vibrations' mean frequency, weighted by what each adds and taken over inverse squares, is 337 cm⁻¹.", "The lowest optical vibration's kinetic energy is 74% Mn, 12% Cr and 10% O, and the highest one's 100% O.", "For comparison, the crystal was relaxed again and calculated wholly in PBEsol, with a U of 2.8 eV on Cr and 3.9 eV on Mn. Its volume there is 0.7% smaller. Its gap on the k-mesh is then 2.03 eV. That gives a mean electronic permittivity of 6.58 and a static one of 16.2, with the lowest vibration at 163 cm⁻¹. That relaxation, and any run in PBEsol with phonons or Berry phases, count in this record's times, but not in its values."]}, "run_times": {"this_property": ["r²SCAN+U finite-difference Γ-point phonons with their ground state (10 atoms, 162 k-points, spin-polarised): 81 s on 16 vCPUs (AMD EPYC).", "r²SCAN+U single point with Berry-phase polarisation (10 atoms, 6×6×6 k-mesh, spin-polarised): 24 s on 4 vCPUs (Intel Xeon).", "r²SCAN+U single point with Berry-phase polarisation, 20 runs (10 atoms, 6×6×6 k-mesh, spin-polarised): 9 to 32 s each on 16 vCPUs, summing to 5.7 min.", "HSE06 single point (10 atoms, 50 k-points, spin-polarised): 14 s on 16 vCPUs (AMD EPYC).", "HSE06 DFPT permittivity and Born charges with their ground state (10 atoms, 50 k-points, further k-points of its own for the field's response, spin-polarised): 86 s on 16 vCPUs (AMD EPYC).", "PBEsol+U single point, 2 runs (10 atoms, spin-polarised): 12 s (98 k-points) and 27 s (432 k-points) on 4 vCPUs (Intel Xeon).", "PBEsol+U relaxation (10 atoms, 98 k-points, spin-polarised, 6 steps): 18 s on 4 vCPUs (Intel Xeon).", "PBEsol+U single point with band energies (10 atoms, 432 k-points, bands at 93 k-points, spin-polarised): 10 s on 16 vCPUs (AMD EPYC).", "PBEsol+U single point with band energies, 2 runs (10 atoms, 432 k-points, bands at 52 k-points, spin-polarised): 31 to 33 s each on 4 vCPUs (Intel Xeon).", "PBEsol+U DFPT Γ-point phonons, permittivity and Born charges with their ground state (10 atoms, 162 k-points, further k-points of its own for the field's response, spin-polarised): 48 s on 16 vCPUs (Intel Xeon).", "Together these used 2.7 vCPU-hours."]}}